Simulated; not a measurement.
{"compound": "Tb(thd)3(C7H10N2)", "formula": "C40H67N2O6Tb", "g_per_mol": 830.9, "ligands_with_charges_guessed_from_their_bond_lengths": {"thd": "CC(C)(C)C(=O)C=C([O-])C(C)(C)C, bound by 2 O", "C7H10N2": "CN(C)c1ccncc1, bound by 1 N"}, "crystal": "The start is a measured structure (at 160 K, Clegg et al., 2000, doi:10.1107/S0108270100011641; COD 2011577). As it's used here, it's in P2_1 and is made of molecules, with 2 C40H67N2O6Tb in a primitive cell.", "method": "Plane-wave PAW DFT in VASP 6.6.1, at 520 eV, without spin–orbit coupling. rev-vdW-DF2 relaxed the crystal, with its cell and in its starting symmetry unless a mode at Γ proved clearly unstable, and the free molecule. r²SCAN-D4, r²SCAN+rVV10 and, in all but the dearest crystals, PBE0-D4 are single points on those structures. The compound is taken to stay this crystal and to evaporate whole: melting, other crystal forms, the loss of a ligand and decomposition weren't calculated, so a value doesn't show that it can be sublimed. Each molecule is in a cube that keeps it over 9 Å from its images, with a dipole correction. The crystal's k-mesh is 2×2×1 for its energies, in a primitive cell of 10.9×10.8×18.8 Å, and repeats over at least 10.5 Å for its relaxation. PBE0's exact exchange is cut off at 7 Å in both phases. No larger or smaller molecule was tried in the vapour. Its vibrations weren't calculated, so it has no vapour pressure, and the crystal's stability is untested.", "known_errors": ["In a check against measurements, rev-vdW-DF2 met our marks for enthalpies and temperatures, but missed our mark for changes between like compounds. They're mostly halides, carbonyls, cyclopentadienyls and β-diketonates, with no amide or alkoxide. Some vibrations, single points and gases' shapes were redone after its first scores.", "On 69 measured crystals the enthalpy's mean error was 13% in rev-vdW-DF2, 13% in r²SCAN-D4, 19% in r²SCAN+rVV10 and 11% in PBE0-D4, with biases of +8%, +3%, +17% and +3%. Part of that is the measurements', as two of one compound differ by 13% on average, in the 39 that have several. In rev-vdW-DF2 the change between 92 like pairs was off by 14 kJ/mol (81% of its mean size), with the right sign in 40 of the 53 changes of 10 kJ/mol or more.", "On 29, the kelvins at which a measured pressure is reached were off by 8%, 12%, 8% and 12%, in that order of methods, and the pressures by a mean 1.0, 1.6, 1.0 and 1.7 powers of ten. For the 16 metal-organics, hypothetical packings included, log10 of the calculated pressure over the measured one averaged +1.2, +1.9, +0.1 and +2.4, and 9 M(acac)3's entropies of sublimation were 12 to 20% too high, which r²SCAN+rVV10's high enthalpies offset.", "Hypothetical packings were off by 24% in 25 enthalpies and 15% in 6 temperatures, in rev-vdW-DF2. The worst temperature, ZrBr4's, was off by -44%.", "A second DFT program, our DFT code, repeated 44 early crystals' static energies on the same structures. It differed by a mean 1.5% in r²SCAN+rVV10, but was always lower in rev-vdW-DF2: by 4 to 7% for compounds with carbon, and by up to 18% for halides.", "In small crystals, 680 eV (six tested) or finer grids (five) moved the static energies by 0.6% at most. Another 3 Å on the least vacuum and the mesh's least repeat (eleven) moved them by up to 0.3%, or 2% in SbI3. A larger cell for the vibrations moved six crystals' entropies by up to 1.6%, and their lowest optical modes by up to 7%, but in 39 whose first cell had forces of over 0.04 eV/Å it moved the entropy by up to 6%, and in 17 of those a low mode by 10 to 58%. ", "For a random 30 early molecules of over 35 atoms, a longer search of the gas's shapes, from another seed, gained at most 0.6 kJ/mol (0.3% of the static energy). "], "spin": {"net_unpaired_electrons": "0", "about": "No other spin of the crystal's own molecule was calculated. The 4f shell of Tb is held in the core, and isn't counted."}, "sublimation": [{"change": "Tb(thd)3(C7H10N2), crystal → Tb(thd)3(C7H10N2), gas", "static_energy_kJ_per_mol": {"rev-vdW-DF2": 218.5, "r²SCAN-D4": 187.8, "r²SCAN+rVV10": 222.8, "PBE0-D4": 174.7, "range": "48.1 kJ/mol, 24% of their mean size"}, "enthalpy_at_298_K_kJ_per_mol_guessed_as_2RT_less": {"rev-vdW-DF2": 213.5, "r²SCAN-D4": 182.8, "r²SCAN+rVV10": 217.9, "PBE0-D4": 169.8, "range": "48.1 kJ/mol, 25% of their mean size"}}], "parts_of_the_first_static_energy_kJ_per_mol": {"parting_the_rigid_molecules_in_rev-vdW-DF2": 239.9, "their_relaxing_in_the_gas_in_rev-vdW-DF2": -21.5, "the_D4_term_of_r²SCAN-D4": 142.3, "the_D4_term_of_PBE0-D4": 224.2}, "in_rev-vdW-DF2": {"mean_bonds_Å": {"measured": {"Tb–O": 2.302, "Tb–N": 2.528}, "relaxed_crystal": {"Tb–O": 2.302, "Tb–N": 2.514}, "gas": {"Tb–O": 2.294, "Tb–N": 2.533}}, "crystal": {"density_g_per_cm3": 1.341, "short_contacts_between_molecules_Å": {"C···H": 2.68, "H···H": 2.13, "C···C": 3.39, "Tb···C": 4.27}, "space_group": "P2_1", "hall_symbol": "P 2yb", "cell_Å_and_degrees": [10.807, 18.767, 10.86, 90.0, 110.871, 90.0], "fractional_sites": "Tb 0.1854 0.7482 0.7305; O 0.0076 0.7430 0.5368; O 0.1650 0.6311 0.6628; O 0.3065 0.8353 0.8725; O 0.2570 0.8248 0.6041; O 0.2087 0.6972 0.9325; O 0.0234 0.7968 0.7935; N 0.7962 0.6239 0.8262; N 0.4156 0.7030 0.7710; C 0.6297 0.6621 0.9149; C 0.5776 0.6625 0.6804; C 0.9708 0.6216 0.4726; C 0.3854 0.9148 0.7470; C 0.0914 0.7757 0.0235; C 0.6719 0.6483 0.8077; C 0.5043 0.6891 0.8918; C 0.4540 0.6886 0.6683; C 0.9371 0.6944 0.4614; C 0.0837 0.5935 0.5711; C 0.3704 0.8913 0.8642; C 0.3310 0.8802 0.6242; C 0.1794 0.7190 0.0305; C 0.0160 0.8110 0.9062; C 0.8922 0.6162 0.9592; C 0.8470 0.6273 0.7185; C 0.7189 0.6604 0.2780; C 0.8538 0.7651 0.2556; C 0.7350 0.7695 0.4163; C 0.2478 0.5065 0.5501; C 0.1366 0.4863 0.7147; C 0.0084 0.4692 0.4741; C 0.3162 0.9534 0.0393; C 0.5055 0.0006 0.9807; C 0.5278 0.8835 0.0957; C 0.4863 0.8628 0.5058; C 0.4033 0.9863 0.5152; C 0.2487 0.8938 0.3769; C 0.1707 0.6766 0.2548; C 0.2934 0.6064 0.1394; C 0.3767 0.7263 0.2332; C 0.8973 0.9223 0.7988; C 0.7783 0.8258 0.8711; C 0.9417 0.9044 0.0384; C 0.8102 0.7208 0.3527; C 0.1166 0.5135 0.5753; C 0.4312 0.9334 0.9936; C 0.3658 0.9070 0.5060; C 0.2516 0.6815 0.1640; C 0.9104 0.8664 0.9058; H 0.6953 0.6534 0.0161; H 0.6004 0.6534 0.5917; H 0.9057 0.5848 0.4018; H 0.4437 0.9625 0.7519; H 0.0764 0.7910 0.1138; H 0.4715 0.7007 0.9741; H 0.3807 0.6995 0.5703; H 0.8522 0.5830 0.0198; H 0.9225 0.6684 0.0079; H 0.9808 0.5896 0.9541; H 0.8505 0.6828 0.6854; H 0.7865 0.5950 0.6340; H 0.9482 0.6061 0.7531; H 0.7681 0.6247 0.2289; H 0.6308 0.6829 0.2015; H 0.6843 0.6276 0.3436; H 0.9034 0.7314 0.2042; H 0.9231 0.8073 0.3087; H 0.7668 0.7900 0.1810; H 0.6976 0.7392 0.4829; H 0.6495 0.7940 0.3394; H 0.8004 0.8118 0.4743; H 0.3269 0.5374 0.6234; H 0.2781 0.4501 0.5567; H 0.2370 0.5259 0.4508; H 0.2111 0.5184 0.7899; H 0.1693 0.4303 0.7247; H 0.0430 0.4887 0.7338; H 0.0350 0.4122 0.4846; H 0.9939 0.4849 0.3723; H 0.9126 0.4745 0.4879; H 0.2426 0.9861 0.9636; H 0.3531 0.9846 0.1314; H 0.2657 0.9052 0.0551; H 0.5903 0.9878 0.9508; H 0.4407 0.0384 0.9084; H 0.5445 0.0283 0.0764; H 0.6122 0.8695 0.0659; H 0.4771 0.8343 0.1055; H 0.5673 0.9102 0.1925; H 0.5726 0.8719 0.5965; H 0.5136 0.8783 0.4208; H 0.4637 0.8055 0.4982; H 0.4978 0.9973 0.5958; H 0.3258 0.0197 0.5304; H 0.4152 0.0032 0.4227; H 0.1640 0.9284 0.3699; H 0.2147 0.8383 0.3710; H 0.2785 0.9053 0.2919; H 0.1445 0.7290 0.2837; H 0.2300 0.6488 0.3466; H 0.0790 0.6456 0.2099; H 0.2067 0.5723 0.0901; H 0.3519 0.5813 0.2342; H 0.3534 0.6080 0.0765; H 0.3513 0.7807 0.2537; H 0.4379 0.7300 0.1714; H 0.4368 0.7011 0.3275; H 0.8742 0.8972 0.7019; H 0.9903 0.9526 0.8210; H 0.8176 0.9602 0.7939; H 0.7824 0.7862 0.9473; H 0.7540 0.7977 0.7761; H 0.6967 0.8632 0.8625; H 0.9415 0.8681 0.1178; H 0.8653 0.9451 0.0290; H 0.0388 0.9313 0.0693"}, "gas": {"Tb(thd)3(C7H10N2)": {"search": "The learned potential OrbMol-v2 relaxed 40 shaken starts, with any groups turned, and no other isomer tried. DFT relaxed the shape that it has in the crystal's start, and the potential's lowest. The second ended lower, by 2.5 kJ/mol.", "ligand_atoms_at_bonding_distance": "Tb has 1 N and 6 O", "dipole_D": 7.59, "structure_Å": "Tb -0.300 0.324 -0.183; O -1.578 1.925 -1.190; O -0.985 -0.557 -2.193; O 0.972 0.216 1.770; O 1.218 2.027 -0.268; O -0.899 -1.780 0.527; O -1.903 0.645 1.383; N 4.884 -3.708 -1.621; N 1.688 -1.057 -0.930; C 4.045 -1.566 -0.827; C 2.508 -3.187 -1.713; C -2.610 0.930 -3.079; C 2.412 2.100 1.780; C -2.063 -1.407 2.564; C 3.846 -2.848 -1.395; C 2.959 -0.731 -0.622; C 1.493 -2.278 -1.468; C -2.418 1.975 -2.151; C -1.882 -0.273 -3.064; C 1.883 0.909 2.330; C 2.060 2.599 0.513; C -1.393 -2.216 1.624; C -2.313 -0.033 2.390; C 6.225 -3.360 -1.178; C 4.621 -5.050 -2.114; C -4.210 3.332 -3.411; C -2.235 4.447 -2.339; C -4.020 3.400 -0.911; C -0.783 -1.615 -4.847; C -2.548 -2.644 -3.373; C -3.193 -1.009 -5.158; C 1.233 0.032 4.574; C 3.422 1.242 4.373; C 3.128 -0.999 3.281; C 3.488 3.457 -1.324; C 3.658 4.578 0.914; C 1.572 4.834 -0.453; C -1.900 -4.250 3.126; C -1.738 -4.477 0.636; C 0.318 -3.965 1.994; C -2.390 2.041 3.771; C -4.470 1.146 2.678; C -3.494 -0.018 4.677; C -3.234 3.279 -2.232; C -2.121 -1.366 -4.123; C 2.429 0.326 3.649; C 2.709 3.872 -0.059; C -1.200 -3.725 1.867; C -3.162 0.761 3.400; H 5.034 -1.216 -0.537; H 2.250 -4.154 -2.142; H -3.346 1.072 -3.862; H 3.154 2.644 2.355; H -2.454 -1.883 3.457; H 3.108 0.254 -0.175; H 0.456 -2.527 -1.701; H 6.280 -3.244 -0.080; H 6.564 -2.419 -1.641; H 6.918 -4.153 -1.477; H 4.092 -5.021 -3.081; H 4.011 -5.640 -1.406; H 5.573 -5.570 -2.265; H -3.687 3.259 -4.378; H -4.751 4.292 -3.396; H -4.959 2.527 -3.359; H -1.651 4.383 -3.272; H -1.536 4.434 -1.492; H -2.777 5.407 -2.339; H -3.334 3.358 -0.052; H -4.750 2.580 -0.811; H -4.569 4.355 -0.885; H 0.008 -1.871 -4.128; H -0.891 -2.444 -5.565; H -0.465 -0.719 -5.403; H -2.661 -3.479 -4.083; H -3.513 -2.494 -2.860; H -1.802 -2.919 -2.614; H -3.305 -1.840 -5.872; H -2.923 -0.109 -5.732; H -4.175 -0.840 -4.687; H 0.739 0.968 4.883; H 1.579 -0.486 5.483; H 0.491 -0.596 4.061; H 4.325 1.427 3.770; H 2.968 2.212 4.628; H 3.742 0.765 5.313; H 2.434 -1.666 2.751; H 3.482 -1.505 4.195; H 4.000 -0.818 2.630; H 3.916 4.348 -1.812; H 2.824 2.948 -2.036; H 4.317 2.776 -1.071; H 4.515 3.941 1.188; H 3.142 4.882 1.838; H 4.060 5.487 0.440; H 0.996 5.147 0.433; H 0.882 4.345 -1.155; H 1.989 5.736 -0.930; H -1.512 -3.772 4.039; H -1.724 -5.334 3.219; H -2.988 -4.089 3.084; H -1.553 -5.558 0.743; H -1.246 -4.121 -0.280; H -2.824 -4.324 0.523; H 0.846 -3.590 1.104; H 0.522 -5.044 2.100; H 0.724 -3.450 2.880; H -2.135 2.615 2.870; H -1.455 1.797 4.300; H -3.005 2.671 4.434; H -5.046 0.247 2.401; H -4.251 1.713 1.762; H -5.096 1.767 3.339; H -4.110 -0.907 4.470; H -4.066 0.629 5.362; H -2.582 -0.341 5.205"}}}, "run_times": ["r²SCAN single point on a molecule, to choose its spin, in VASP (116 atoms): 111 s on 32 vCPUs (AMD EPYC).", "rev-vdW-DF2 relaxation of a crystal and its cell in VASP (232 atoms): 969 s on 32 vCPUs (AMD EPYC).", "single points on a crystal, up to r²SCAN+rVV10, in VASP (232 atoms): 879 s on 32 vCPUs (AMD EPYC).", "single points on a crystal, up to PBE0, in VASP (232 atoms): 7,904 s on 32 vCPUs (AMD EPYC).", "rev-vdW-DF2 single point on a molecule in its crystal's shape, in VASP (116 atoms): 263 s on 32 vCPUs (AMD EPYC).", "a search of a molecule's shapes, with the learned potential OrbMol-v2 (116 atoms): 561 s on 8 vCPUs (Intel Xeon).", "rev-vdW-DF2 relaxation of a molecule in VASP, 2 runs (116 atoms): 3,631 to 3,712 s each on 32 vCPUs (AMD EPYC).", "single points on a molecule, up to r²SCAN+rVV10, in VASP (116 atoms): 1,063 s on 32 vCPUs (AMD EPYC).", "single points on a molecule, up to PBE0, in VASP (116 atoms): 3,119 s on 32 vCPUs (Intel Xeon)."]}